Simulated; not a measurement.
{"formula": "La3YSb3", "space_group": "C2", "property": "orbital make-up of the electronic states", "method": {"name": "r²SCAN+rVV10, with Löwdin's projections of the states", "program": "our DFT code", "known_error": "In our tests on 61 crystals, our DFT code and VASP agreed within 0.05 eV on a centre and 1 point on a share nine times in ten, but another choice of orbitals often changes a share by 10 to 60% of itself, and typically moves a centre by 0.1 eV, or by 0.3 for an early metal's d and 0.7 for a metal's p."}, "notes": ["Our DFT code projects the states on free atoms' orbitals, made orthogonal by Löwdin's method, and our own script averages over energy, so counts and shares are approximate.", "A shell's centre is the mean energy of the middle 80% of its filled states, over all its element's atoms, and its marks are the means around their 10% and 90% points. Its count includes its share of the bonds, so a formally empty shell has one too.", "Energies are from the Fermi level, and states are counted down to −12 eV, or −17 for La 5d, Y 4d, Sb 5s and Sb 5p. A shell may have gaps between its marks, so its centre is a mean and needn't be a level. Weight in a distant band can pull a mark far out, and the centre too.", "Densities of states are of both spins, and are converged to about 5%, except beside narrow peaks and in dips. Those at the Fermi level are averaged over about 0.1 eV, so beside a steep edge they take in its tail.", "The rest of the states lies in shells that aren't named, such as most elements' outer s, or in no orbital, as between the atoms. Most metals' empty p shells aren't projected on, so their neighbours' counts and shares take in part of that weight.", "The d shells of La and Y are wide enough to take in part of the neighbours' states, so their weight in the filled states and at the Fermi level can be too high.", "The f shell of La is empty in the free atom, so its count is mixed in from other states, and its weight in the filled states and at the Fermi level depends much on the projection.", "These states are calculated without spin–orbit coupling, which would split Sb 5p."], "values": {"filled_shells": {"La 5d": {"electrons_per_atom": 2.2, "centre_eV": -2.12, "lower_mark_eV": null, "upper_mark_eV": -0.1}, "La 4f": {"electrons_per_atom": 0.2, "centre_eV": -1.74, "lower_mark_eV": -4.3, "upper_mark_eV": -0.1}, "Y 4d": {"electrons_per_atom": 2.0, "centre_eV": -2.13, "lower_mark_eV": null, "upper_mark_eV": -0.1}, "Sb 5s": {"electrons_per_atom": 1.5, "centre_eV": -9.4, "lower_mark_eV": -9.7, "upper_mark_eV": -8.9}, "Sb 5p": {"electrons_per_atom": 3.7, "centre_eV": -2.68, "lower_mark_eV": -3.8, "upper_mark_eV": -1.7}}, "states_at_the_fermi_level_per_eV_per_atom": 1.09, "mean_states_per_eV_per_atom_in_ranges_from_the_fermi_level": {"−1.5 to 0 eV": 0.31, "−0.3 to 0 eV": 1.07, "0 to 0.3 eV": 0.96, "0 to 1.5 eV": 1.04}, "shares_at_the_fermi_level_percent": {"La 5d": 61, "Y 4d": 19, "Sb 5p": 7, "La 4f": 6, "the rest": 7}, "states_at_the_fermi_level_per_eV_per_atom_of_its_element": {"La 5d": 1.56, "La 4f": 0.16, "Y 4d": 1.46, "Sb 5s": 0.01, "Sb 5p": 0.17}}, "structure": {"cell": {"a": 13.443, "b": 9.546, "c": 9.537, "beta": 134.7}, "sites": [["La", "4c", 0.0658, 0, 0.3891], ["La", "4c", 0.1777, 0.2421, 0.1031], ["La", "4c", 0.1754, 0.3885, 0.7465], ["Y", "4c", 0.0708, 0.638, 0.253], ["Sb", "2a", 0, 0.9312, 0], ["Sb", "2b", 0, 0.6937, 0.5], ["Sb", "4c", 0.132, 0.3231, 0.3787], ["Sb", "4c", 0.2371, 0.5692, 0.1187]], "relaxed_in": "r²SCAN+rVV10", "starting_structure": "a calculated one from the Materials Project"}, "ground_state": {"method": "r²SCAN+rVV10", "program": "our DFT code", "energy_above_hull_meV_per_atom": 28, "magnetic_order": "none"}, "notes_on_the_results": {"notes": ["Part of La 5d lies far down, among the s bands, which pull its lower mark down to −6.6 eV, so that isn't given as a value.", "Part of Y 4d lies far down, among the s bands, which pull its lower mark down to −6.6 eV, so that isn't given as a value.", "Within 1.5 eV of the Fermi level the density of states, per eV and atom and averaged over about 0.1 eV, is highest (2.31) at the upper end of that range. Unaveraged, it is under 0.002, as in a gap or a very light band, from about −1.02 to −0.57 eV."]}, "run_times": {"this_property": ["Our DFT code, r²SCAN+rVV10 single point with density of states (14 atoms, 6×6×6 k-mesh, 10×10×10 k-mesh for the density of states): 3.7 min on 16 vCPUs (AMD EPYC)."]}}